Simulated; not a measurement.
{"formula": "Na2HgPtI6", "space_group": "P1", "property": "electric field gradients and quadrupole couplings", "method": {"name": "r²SCAN+rVV10", "program": "dft", "known_error": "These runs use's own PAW data, which differ from the ground state's."}, "notes": ["The gradients are for atoms at rest. Vzz is the tensor's principal value of largest size. A coupling is the size of eQVzz/h, for the isotope's tabulated quadrupole moment Q (Stone, IAEA, INDC(NDS)-0833, 2021). A site's number counts its element's sites in the structure's order.", "Spin–orbit coupling is left out, which can move the gradients at and beside Hg, Pt and I. In our tests it moved some heavy elements' by next to nothing, and Bi's in Bi₂Se₃ by over half.", "We haven't compared a gradient at Hg with measurement, so the known error doesn't cover it.", "The remaining notes are on the crystal's structure and ground state.", "In our tests on compounds of Rh, Ir, Pd, Pt or Au with oxygen or a halogen, the gap in r²SCAN+rVV10 was typically 30 to 50% narrower than HSE06's, which may itself be too wide.", "With spin–orbit coupling a gap in r²SCAN+rVV10 is usually too narrow, so it needn't be nearer the real one than the gap without."], "values": {"sites": {"Na1": {"Vzz_1e21_V_per_m2": 0.33, "asymmetry": 0.5, "isotope": "23Na", "quadrupole_coupling_size_MHz": 0.829, "highest_NQR_line_MHz": 0.432}, "Na2": {"Vzz_1e21_V_per_m2": -0.36, "asymmetry": 0.51, "isotope": "23Na", "quadrupole_coupling_size_MHz": 0.906, "highest_NQR_line_MHz": 0.472}, "Hg": {"Vzz_1e21_V_per_m2": -44.7, "asymmetry": 0.15, "Vzz_axis": "towards a neighbouring I", "isotope": "201Hg", "quadrupole_coupling_size_MHz": 418, "highest_NQR_line_MHz": 210}, "Pt": {"Vzz_1e21_V_per_m2": null}, "I1": {"Vzz_1e21_V_per_m2": 61.8, "asymmetry": 0.43, "isotope": "127I", "quadrupole_coupling_size_MHz": 1027, "highest_NQR_line_MHz": 298}, "I2": {"Vzz_1e21_V_per_m2": 68.2, "asymmetry": 0.14, "isotope": "127I", "quadrupole_coupling_size_MHz": 1135, "highest_NQR_line_MHz": 339}, "I3": {"Vzz_1e21_V_per_m2": 57.7, "asymmetry": 0.16, "isotope": "127I", "quadrupole_coupling_size_MHz": 960, "highest_NQR_line_MHz": 286}, "I4": {"Vzz_1e21_V_per_m2": 60.6, "asymmetry": 0.33, "isotope": "127I", "quadrupole_coupling_size_MHz": 1009, "highest_NQR_line_MHz": 296}, "I5": {"Vzz_1e21_V_per_m2": 74.7, "asymmetry": 0.18, "isotope": "127I", "quadrupole_coupling_size_MHz": 1242, "highest_NQR_line_MHz": 370}, "I6": {"Vzz_1e21_V_per_m2": 60.8, "asymmetry": 0.2, "isotope": "127I", "quadrupole_coupling_size_MHz": 1012, "highest_NQR_line_MHz": 301}}}, "structure": {"cell": {"a": 7.363, "b": 7.572, "c": 7.975, "alpha": 69.66, "beta": 65.15, "gamma": 66.32}, "sites": [["Na", "1a", 0, 0, 0], ["Na", "1a", 0.4481, 0.5193, 0.5205], ["Hg", "1a", 0.1652, 0.1766, 0.4437], ["Pt", "1a", 0.6498, 0.6725, 0.9659], ["I", "1a", 0.2914, 0.6, 0.1782], ["I", "1a", 0.3998, 0.0808, 0.6648], ["I", "1a", 0.583, 0.8894, 0.1943], ["I", "1a", 0.7315, 0.4236, 0.7632], ["I", "1a", 0.9136, 0.2977, 0.2367], ["I", "1a", 0.9928, 0.7731, 0.7375]], "relaxed_in": "r²SCAN+rVV10", "starting_structure": "a calculated one from the Alexandria database"}, "ground_state": {"method": "r²SCAN+rVV10", "program": "dft", "energy_above_hull_meV_per_atom": 74, "magnetic_order": "none"}, "notes_on_the_results": {"notes": ["In 10²¹ V/m², Vzz comes out as −11.8 (asymmetry 0.04) at Pt. That isn't given as a value, since it's what is left of large parts that cancel, on which our codes have disagreed."]}, "run_times": {"this_property": ["r²SCAN+rVV10 single point with electric field gradients (10 atoms, 5×5×5 k-mesh): 63 s on 4 vCPUs (Intel Xeon)."]}}